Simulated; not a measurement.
{"series": "Zr(MeCp)2* (MeCp is methylcyclopentadienyl, C6H7), on the clean faces of conductors", "what_changes": "the face", "about": "These values are gathered from the members' own records, and the series may have further members that aren't given here. A pair of members is compared in the methods that have both. The methods disagree on it if two put it in opposite orders, each by more than any stated margin, and it's otherwise too close to tell if one is within that margin. Signs are counted likewise. A percentage is null where the mean size is within the margin. Agreement between methods doesn't show that they're right.", "quantities": [{"quantity": "the energy of Zr(solid) + 12 CH4(g) → Zr(MeCp)2* + 17 H2(g), in eV", "methods_and_checks": ["Plane-wave PAW DFT. rev-vdW-DF2 made the structures and vibrations, from starts that learned potentials proposed, and r²SCAN+rVV10, optB88-vdW and RPBE are single points on those structures. optB88-vdW is close kin to rev-vdW-DF2, so their agreement shows little, and RPBE has no dispersion, so it binds large fragments too weakly. A star marks what is adsorbed. Each fragment is alone in its cell on a clean face, where a film that grows is crowded and rough. Energies are electronic, with no zero-point energy unless they say so. Against 9 binding energies of H, O and small molecules on Ru, Rh and Ir, derived from measurements, the mean absolute error was 0.33 eV (29% of the mean size) in rev-vdW-DF2, 0.49 (43%) in r²SCAN+rVV10, 0.33 (29%) in optB88-vdW and 0.29 (25%) in RPBE. In rev-vdW-DF2, all of them were too strong. RPBE's error is mostly that of NH₃ and two alkanes, which it binds too weakly or not at all. In rev-vdW-DF2, 7 differences between them of over 0.2 eV (0.61 on average) were 25% off, and 100% had the right sign. So rev-vdW-DF2 missed our pass mark (0.2 eV and 25%, with differences under 50% off and 85% right in sign). Trends between faces are barely tested. No measured case had a halogen, a precursor or a large ligand, or was on Mo or a compound. In all 26 whole reactions that were checked against tabulated enthalpies (of metal halides, carbonyls and RuO₄), all four methods put the way from the gaseous precursor to the film too far uphill, by a mean 1.6 to 1.9 eV a molecule (47% to 57% of the mean size). Their spread doesn't show this error, and how it's shared among the steps is unknown."], "members": [{"member": "D0₂₃-ZrAl₃(110)", "rev-vdW-DF2": 9.59, "r²SCAN+rVV10": 10.95, "optB88-vdW": 9.5, "RPBE": 12.74}, {"member": "ZrSi₂(021)", "rev-vdW-DF2": 8.86, "r²SCAN+rVV10": 10.17, "optB88-vdW": 8.74, "RPBE": 12.18}], "agreement": {"margin": 0.05, "all methods but RPBE": {"on_each_member's_sign": {"agree": 2, "disagree": 0}, "on_each_pair's_order": {"agree": 1, "disagree": 0}}, "all methods": {"on_each_member's_sign": {"agree": 2, "disagree": 0}, "on_each_pair's_order": {"agree": 1, "disagree": 0}}, "r²SCAN+rVV10 against rev-vdW-DF2": {"on_each_member's_sign": {"agree": 2, "disagree": 0}, "on_each_pair's_order": {"agree": 1, "disagree": 0}, "mean_difference": 1.33, "mean_absolute_difference_as_percent_of_the_mean_size": 14.5, "mean_absolute_difference_in_changes_between_members_as_percent_of_their_mean_size": 6.8}, "optB88-vdW against rev-vdW-DF2": {"on_each_member's_sign": {"agree": 2, "disagree": 0}, "on_each_pair's_order": {"agree": 1, "disagree": 0}, "mean_difference": -0.105, "mean_absolute_difference_as_percent_of_the_mean_size": 1.1, "mean_absolute_difference_in_changes_between_members_as_percent_of_their_mean_size": 4.1}, "RPBE against rev-vdW-DF2": {"on_each_member's_sign": {"agree": 2, "disagree": 0}, "on_each_pair's_order": {"agree": 1, "disagree": 0}, "mean_difference": 3.24, "mean_absolute_difference_as_percent_of_the_mean_size": 35.1, "mean_absolute_difference_in_changes_between_members_as_percent_of_their_mean_size": 23.3}}}]}